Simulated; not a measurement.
{"material": "amorphous Ta₀.₆Hf₀.₄O₂.₃ on monolayer WS₂", "family": "amorphous insulators on monolayer channels", "design": {"channel": "WS2", "host": "Ta", "guest": "Hf", "share": 0.4, "nitrogen": 0}, "what": "one periodic stack of amorphous Ta₀.₆Hf₀.₄O₂.₃ and monolayer WS₂, with two interfaces", "formula": "Hf13Ta20W12H8O80S24", "method": "A stack is periodic, with one perfect trigonal prismatic sheet of 12 formula units between the two faces of a film of the insulator. The film was melted and quenched alone by the learned potential PET-MAD, with every mass set to 25 u, and four hydrogens on each face, which extra anions balance (two H₂O in an oxide). Restraints kept it within 21 Å, the anions apart, and each hydrogen on an anion near its face. That potential, with D3's dispersion, laid the sheet on the film and set the stack's height. Then r²SCAN+rVV10 relaxed its atoms for up to about eight steps at Γ, and r²SCAN at one other k-point lined up the sheet and the film's middle by the potentials at their atoms. The insulator's edges are medians over 6 cells of the glass alone, which PET-MAD quenched and r²SCAN relaxed. They are from PBE0 with 1/ε∞ of exact exchange, in one snapshot of PET-MAD's zero-point and 300 K vibrations. The sheet is cut from the 2H crystal, as r²SCAN+rVV10 relaxes that. Its edges are the free sheet's in HSE06, each moved as spin–orbit coupling moves r²SCAN's. The code is our DFT code, but for the crystal, the spin–orbit shifts and the glass's ε∞, which are VASP's.", "check_against_measurements": {"summary": "This method failed its check, against 20 barriers for holes by photoemission on MoS₂ and WS₂ of one or more layers. A change of insulator was 1.31 eV off (root mean square), where 0.5 was allowed and predicting no change gives 1.28. The values were 1.0 eV off, and the worst, one each of TiO₂ and ZnO, 2.5 eV. Three changes of channel on silica were 0.95 eV off, against 0.57. Six conduction edges by internal photoemission were from 0.4 eV too low to 1.4 eV too high. These figures are from before hydrogen was tethered to the anions in the melt. The channel's gap, which the barrier for electrons subtracts, is unchecked, as are the density, the permittivity and the bonds.", "properties": {}}, "caveats": ["The barriers rest on the dipoles of the film's faces, which the potential and the assumed amount of hydrogen set, and the standard errors leave that out. The potential feels no long-range field, and nothing keeps a film unpolarised. So a stack's barriers are for the film's middle, between faces whose own can differ by 2 eV. An insulator that is grown on a sheet may meet it quite differently, and its screening of the sheet's gap isn't included.", "A stack has a gap if r²SCAN gives it over 0.3 eV at its one k-point. The others are averaged in, and the mean is unsound if they are the majority.", "By our own rule, a cell is partly crystallised if its cations' strongest Bragg peak is over half a perfect crystal's. Glassy ones have 0.15 to 0.4 of it, and some lie between.", "The hybrid's gaps of these glasses can miss those of real films by about 2 eV either way. Silica's is 9.9 eV against a measured 8.9 (Afanas'ev and Stesmans, 2000).", "The quick quench leaves defects in some films, such as molecules of water, or silicon with under four anions."], "this_stack": {"electron_barrier_ev": 1.25, "hole_barrier_ev": 2.291, "r2scan_gap_at_one_k_point_ev": 2.467}, "mean_of_all_stacks": {"electron_barrier_ev": 1.111, "hole_barrier_ev": 2.431, "percent_with_a_gap": 100.0}, "partly_crystallised": false, "strongest_bragg_peak_of_the_cations": 0.374, "closest_pair_across_without_hydrogen": {"atoms": "S–O", "angstrom": 3.02}, "hydrogens_on_no_anion": 0, "oxygens_with_two_or_more_hydrogens": 1, "quench_ps": 14.1, "structure_from_learned_potential": {"lattice_angstrom": [[10.97, 0.0, 0.0], [-5.485, 9.5, 0.0], [0.0, 0.0, 26.715]], "sites_fractional": [["W", 0.1632, 0.6571, 0.0607], ["S", 0.8293, 0.3236, 0.0021], ["S", 0.8288, 0.322, 0.1186], ["W", 0.3293, 0.9899, 0.0609], ["S", 0.9962, 0.6564, 0.0025], ["S", 0.997, 0.6564, 0.1193], ["W", 0.1629, 0.1565, 0.0607], ["S", 0.8297, 0.8228, 0.0026], ["S", 0.8304, 0.824, 0.1196], ["W", 0.3306, 0.4898, 0.0603], ["S", 0.9965, 0.1565, 0.002], ["S", 0.9968, 0.158, 0.1191], ["W", 0.496, 0.8227, 0.0609], ["S", 0.163, 0.4904, 0.002], ["S", 0.1645, 0.4902, 0.1179], ["W", 0.4957, 0.3233, 0.0613], ["S", 0.1632, 0.9897, 0.0023], ["S", 0.1635, 0.9905, 0.1193], ["W", 0.6633, 0.657, 0.0613], ["S", 0.3303, 0.3228, 0.0021], ["S", 0.3289, 0.3236, 0.1192], ["W", 0.831, 0.9902, 0.0609], ["S", 0.4976, 0.6574, 0.0024], ["S", 0.4958, 0.6565, 0.1193], ["W", 0.6628, 0.1568, 0.0605], ["S", 0.3301, 0.8238, 0.0024], ["S", 0.3295, 0.8233, 0.1192], ["W", 0.8302, 0.4897, 0.0612], ["S", 0.4954, 0.1577, 0.0029], ["S", 0.4968, 0.156, 0.1191], ["W", 0.9965, 0.8234, 0.061], ["S", 0.6633, 0.4897, 0.0031], ["S", 0.6637, 0.4898, 0.1196], ["W", 0.996, 0.3227, 0.0604], ["S", 0.6631, 0.9894, 0.0027], ["S", 0.6634, 0.9909, 0.119], ["O", 0.2355, 0.0779, 0.8614], ["O", 0.0071, 0.3587, 0.7878], ["O", 0.1472, 0.4609, 0.691], ["Ta", 0.4371, 0.3314, 0.36], ["O", 0.1174, 0.7101, 0.5883], ["O", 0.2825, 0.7992, 0.4999], ["O", 0.378, 0.9966, 0.6845], ["Hf", 0.5277, 0.2056, 0.2739], ["O", 0.4646, 0.3849, 0.5249], ["O", 0.167, 0.5035, 0.5625], ["O", 0.9457, 0.1747, 0.5229], ["Ta", 0.2605, 0.5419, 0.3258], ["O", 0.7454, 0.3684, 0.7275], ["O", 0.2231, 0.6984, 0.3229], ["O", 0.1723, 0.4806, 0.3861], ["O", 0.6593, 0.9497, 0.8241], ["Hf", 0.1465, 0.9046, 0.5617], ["Ta", 0.0308, 0.1164, 0.4685], ["O", 0.1324, 0.4352, 0.2794], ["Ta", 0.2754, 0.0892, 0.6774], ["O", 0.6967, 0.6763, 0.5019], ["O", 0.5695, 0.9369, 0.3648], ["O", 0.0328, 0.2219, 0.4177], ["O", 0.685, 0.6323, 0.7686], ["Ta", 0.9778, 0.1105, 0.5832], ["O", 0.7985, 0.4942, 0.8206], ["O", 0.6706, 0.5242, 0.6529], ["O", 0.0748, 0.089, 0.32], ["O", 0.2595, 0.3799, 0.7884], ["O", 0.9118, 0.4665, 0.3513], ["O", 0.1619, 0.2419, 0.5932], ["O", 0.2162, 0.2479, 0.4944], ["Hf", 0.1684, 0.0055, 0.364], ["Hf", 0.1128, 0.6261, 0.5139], ["O", 0.0032, 0.4848, 0.4639], ["Ta", 0.8226, 0.5183, 0.6843], ["O", 0.3208, 0.1851, 0.4116], ["O", 0.98, 0.4551, 0.2049], ["O", 0.9307, 0.1861, 0.2422], ["O", 0.9599, 0.1577, 0.7251], ["Ta", 0.3993, 0.2305, 0.4801], ["O", 0.8605, 0.9465, 0.6309], ["O", 0.5567, 0.9248, 0.4696], ["Hf", 0.9145, 0.3809, 0.2746], ["O", 0.8281, 0.9518, 0.4635], ["O", 0.5637, 0.9595, 0.5733], ["O", 0.3806, 0.5661, 0.4938], ["Ta", 0.9071, 0.0806, 0.3063], ["O", 0.4679, 0.1493, 0.8047], ["Hf", 0.1539, 0.5762, 0.6288], ["O", 0.7755, 0.1817, 0.4267], ["O", 0.6302, 0.0148, 0.6732], ["Ta", 0.8121, 0.0399, 0.6776], ["O", 0.4986, 0.6665, 0.8112], ["Ta", 0.2542, 0.9776, 0.8075], ["O", 0.0912, 0.8064, 0.8166], ["Ta", 0.6998, 0.9926, 0.4232], ["O", 0.5372, 0.1806, 0.4846], ["O", 0.7596, 0.9169, 0.2749], ["O", 0.7156, 0.2229, 0.8113], ["O", 0.3418, 0.1681, 0.3191], ["Hf", 0.8877, 0.6865, 0.7961], ["O", 0.7084, 0.6471, 0.3228], ["O", 0.5628, 0.0681, 0.9038], ["Ta", 0.4709, 0.4291, 0.6652], ["O", 0.136, 0.9814, 0.6324], ["O", 0.2828, 0.0485, 0.5104], ["Hf", 0.8743, 0.6323, 0.3425], ["O", 0.4336, 0.9907, 0.2757], ["O", 0.3753, 0.8998, 0.8188], ["O", 0.0115, 0.744, 0.511], ["Ta", 0.6307, 0.3404, 0.7904], ["Ta", 0.4602, 0.9277, 0.6328], ["O", 0.4059, 0.4885, 0.6122], ["Ta", 0.1378, 0.3216, 0.7307], ["O", 0.5119, 0.3645, 0.7388], ["O", 0.5245, 0.4061, 0.8307], ["Hf", 0.4535, 0.9823, 0.5159], ["O", 0.4745, 0.2865, 0.2194], ["O", 0.0079, 0.9757, 0.5395], ["O", 0.9415, 0.4942, 0.6435], ["O", 0.884, 0.5576, 0.27], ["Ta", 0.5415, 0.5928, 0.461], ["O", 0.7408, 0.8907, 0.7296], ["O", 0.3156, 0.9444, 0.3741], ["Ta", 0.5648, 0.0477, 0.8351], ["Hf", 0.8891, 0.791, 0.4691], ["O", 0.0362, 0.8203, 0.3375], ["Hf", 0.9602, 0.3649, 0.4032], ["O", 0.8994, 0.1911, 0.6293], ["O", 0.6007, 0.3528, 0.3322], ["O", 0.0609, 0.9743, 0.4333], ["O", 0.715, 0.2476, 0.2581], ["O", 0.5115, 0.422, 0.4288], ["O", 0.9346, 0.6735, 0.7238], ["O", 0.587, 0.7208, 0.4096], ["O", 0.9021, 0.2359, 0.3338], ["O", 0.4392, 0.538, 0.7135], ["O", 0.8479, 0.8344, 0.8263], ["O", 0.8106, 0.9611, 0.367], ["Hf", 0.6503, 0.7836, 0.3308], ["O", 0.4272, 0.2438, 0.6435], ["Ta", 0.462, 0.4924, 0.7825], ["O", 0.3491, 0.7363, 0.6435], ["Ta", 0.393, 0.8724, 0.3301], ["O", 0.3802, 0.4512, 0.3348], ["Ta", 0.6897, 0.8077, 0.7918], ["Hf", 0.2983, 0.4103, 0.548], ["O", 0.4499, 0.7153, 0.3096], ["O", 0.2449, 0.2605, 0.6941], ["O", 0.2119, 0.0353, 0.7467], ["O", 0.351, 0.9743, 0.5875], ["O", 0.8448, 0.662, 0.4157], ["H", 0.5396, 0.3593, 0.1973], ["H", 0.8616, 0.1354, 0.2167], ["H", 0.0621, 0.4502, 0.1959], ["H", 0.9067, 0.6006, 0.2375], ["H", 0.9044, 0.3066, 0.7926], ["H", 0.0492, 0.4122, 0.8176], ["H", 0.3068, 0.1752, 0.8663], ["H", 0.6032, 0.0448, 0.9322]]}, "structure_after_r2scan": {"lattice_angstrom": [[10.97, 0.0, 0.0], [-5.485, 9.5, 0.0], [0.0, 0.0, 26.715]], "sites_fractional": [["W", 0.1339, 0.6149, 0.0545], ["S", 0.8006, 0.2814, 0.9956], ["S", 0.8002, 0.2807, 0.1135], ["W", 0.3005, 0.9478, 0.0548], ["S", 0.9673, 0.6144, 0.9956], ["S", 0.9676, 0.6152, 0.1132], ["W", 0.1343, 0.1148, 0.0545], ["S", 0.8009, 0.7814, 0.9956], ["S", 0.8012, 0.7815, 0.1134], ["W", 0.3014, 0.4477, 0.0541], ["S", 0.9677, 0.1148, 0.9957], ["S", 0.9675, 0.1148, 0.1134], ["W", 0.4662, 0.7802, 0.0548], ["S", 0.1337, 0.4478, 0.9957], ["S", 0.1353, 0.4479, 0.1124], ["W", 0.467, 0.2811, 0.0548], ["S", 0.1343, 0.948, 0.9958], ["S", 0.1336, 0.9478, 0.1134], ["W", 0.6343, 0.6154, 0.0545], ["S", 0.3011, 0.2808, 0.9955], ["S", 0.3004, 0.2814, 0.1133], ["W", 0.8018, 0.9481, 0.0546], ["S", 0.4677, 0.6149, 0.9956], ["S", 0.4671, 0.614, 0.1133], ["W", 0.6338, 0.1153, 0.0545], ["S", 0.3006, 0.7816, 0.9958], ["S", 0.3002, 0.7809, 0.1136], ["W", 0.8014, 0.4478, 0.0546], ["S", 0.466, 0.1149, 0.9961], ["S", 0.4673, 0.1143, 0.1135], ["W", 0.9673, 0.7812, 0.0543], ["S", 0.6341, 0.4479, 0.996], ["S", 0.6349, 0.4489, 0.113], ["W", 0.9667, 0.2809, 0.0545], ["S", 0.6338, 0.9469, 0.9968], ["S", 0.6341, 0.9481, 0.1132], ["O", 0.2542, 0.0998, 0.8654], ["O", 0.0106, 0.3717, 0.7882], ["O", 0.1483, 0.4657, 0.6913], ["Ta", 0.4448, 0.3446, 0.3614], ["O", 0.124, 0.7237, 0.59], ["O", 0.2934, 0.8214, 0.5048], ["O", 0.3935, 0.0163, 0.6879], ["Hf", 0.5321, 0.2131, 0.2761], ["O", 0.477, 0.4095, 0.5251], ["O", 0.1749, 0.518, 0.5651], ["O", 0.9566, 0.1909, 0.5239], ["Ta", 0.2663, 0.5529, 0.3262], ["O", 0.7552, 0.3961, 0.7307], ["O", 0.2284, 0.7095, 0.325], ["O", 0.1792, 0.49, 0.3864], ["O", 0.6666, 0.9663, 0.8062], ["Hf", 0.1586, 0.92, 0.5628], ["Ta", 0.0418, 0.1292, 0.47], ["O", 0.139, 0.4511, 0.2789], ["Ta", 0.2864, 0.1051, 0.6799], ["O", 0.7077, 0.6911, 0.5051], ["O", 0.5758, 0.9479, 0.3692], ["O", 0.0436, 0.2353, 0.4197], ["O", 0.6937, 0.6331, 0.7708], ["Ta", 0.988, 0.1264, 0.584], ["O", 0.807, 0.51, 0.8268], ["O", 0.6766, 0.5453, 0.6573], ["O", 0.0832, 0.1002, 0.3234], ["O", 0.2604, 0.3892, 0.7907], ["O", 0.9164, 0.4772, 0.3542], ["O", 0.1723, 0.2572, 0.5949], ["O", 0.2277, 0.2647, 0.496], ["Hf", 0.1779, 0.0159, 0.3663], ["Hf", 0.125, 0.6433, 0.5156], ["O", 0.0176, 0.5014, 0.4656], ["Ta", 0.8336, 0.5481, 0.6887], ["O", 0.3318, 0.1973, 0.414], ["O", 0.9654, 0.446, 0.2039], ["O", 0.94, 0.1969, 0.245], ["O", 0.9666, 0.1602, 0.7268], ["Ta", 0.4118, 0.2497, 0.4816], ["O", 0.8695, 0.9575, 0.6286], ["O", 0.569, 0.9419, 0.4746], ["Hf", 0.9194, 0.3888, 0.2762], ["O", 0.8392, 0.9665, 0.4659], ["O", 0.577, 0.9797, 0.5781], ["O", 0.3897, 0.5854, 0.4965], ["Ta", 0.9162, 0.0926, 0.3091], ["O", 0.482, 0.167, 0.8067], ["Hf", 0.1585, 0.5902, 0.6308], ["O", 0.7843, 0.1953, 0.4292], ["O", 0.6383, 0.0178, 0.6781], ["Ta", 0.8205, 0.0438, 0.6782], ["O", 0.5092, 0.6787, 0.8112], ["Ta", 0.266, 0.9959, 0.8112], ["O", 0.101, 0.8278, 0.823], ["Ta", 0.7079, 0.0058, 0.4264], ["O", 0.5503, 0.2007, 0.4881], ["O", 0.7671, 0.9286, 0.2783], ["O", 0.7291, 0.2441, 0.8104], ["O", 0.3491, 0.1777, 0.3217], ["Hf", 0.8997, 0.7025, 0.8022], ["O", 0.7181, 0.6617, 0.3251], ["O", 0.5964, 0.0715, 0.8994], ["Ta", 0.4773, 0.4445, 0.6679], ["O", 0.1482, 0.996, 0.6347], ["O", 0.2972, 0.0688, 0.5136], ["Hf", 0.8829, 0.6442, 0.344], ["O", 0.4376, 0.9987, 0.279], ["O", 0.3859, 0.9168, 0.8183], ["O", 0.0231, 0.76, 0.5121], ["Ta", 0.6417, 0.3612, 0.7936], ["Ta", 0.4682, 0.9403, 0.6368], ["O", 0.4136, 0.5023, 0.6142], ["Ta", 0.1395, 0.3298, 0.7323], ["O", 0.5123, 0.3741, 0.7421], ["O", 0.528, 0.4174, 0.8344], ["Hf", 0.4678, 0.0036, 0.5203], ["O", 0.482, 0.2831, 0.218], ["O", 0.0225, 0.9937, 0.5409], ["O", 0.9496, 0.5192, 0.6484], ["O", 0.8954, 0.5694, 0.2717], ["Ta", 0.5507, 0.6051, 0.4651], ["O", 0.7596, 0.8793, 0.723], ["O", 0.3229, 0.9534, 0.3783], ["Ta", 0.5805, 0.062, 0.8307], ["Hf", 0.8973, 0.8029, 0.4706], ["O", 0.0459, 0.8318, 0.3395], ["Hf", 0.9691, 0.3785, 0.4052], ["O", 0.9073, 0.2007, 0.6317], ["O", 0.607, 0.3672, 0.3326], ["O", 0.0708, 0.9865, 0.4352], ["O", 0.7192, 0.2504, 0.2647], ["O", 0.5187, 0.4362, 0.43], ["O", 0.9496, 0.698, 0.7303], ["O", 0.5995, 0.7341, 0.4136], ["O", 0.915, 0.2502, 0.3363], ["O", 0.4438, 0.5512, 0.7168], ["O", 0.8508, 0.8491, 0.8263], ["O", 0.8187, 0.9754, 0.37], ["Hf", 0.6589, 0.7968, 0.3341], ["O", 0.4373, 0.2603, 0.6459], ["Ta", 0.462, 0.4988, 0.7855], ["O", 0.3539, 0.7486, 0.6463], ["Ta", 0.3992, 0.882, 0.3332], ["O", 0.3855, 0.4611, 0.3349], ["Ta", 0.6975, 0.813, 0.7871], ["Hf", 0.3068, 0.4271, 0.5494], ["O", 0.4576, 0.7278, 0.3132], ["O", 0.2527, 0.274, 0.6964], ["O", 0.2243, 0.0509, 0.7498], ["O", 0.3603, 0.9874, 0.591], ["O", 0.8527, 0.6741, 0.4175], ["H", 0.5416, 0.3486, 0.1929], ["H", 0.8731, 0.149, 0.2186], ["H", 0.0453, 0.4374, 0.1943], ["H", 0.9097, 0.6073, 0.2385], ["H", 0.907, 0.3215, 0.7932], ["H", 0.0534, 0.4128, 0.8199], ["H", 0.3268, 0.196, 0.8717], ["H", 0.6096, 0.0209, 0.927]]}, "definitions": "The barrier for holes is the channel's valence edge less the insulator's, and that for electrons is the insulator's conduction edge less the channel's. By our own rule, the glass's valence edge passes over one filled level for every 20 anions, which in oxides usually puts it 0.2 to 0.7 eV under the highest, and with nitrogen can put it further. Its conduction edge passes over up to as many empty levels that are spread over fewer than ten atoms.", "run_times": ["r²SCAN and HSE06 on the channel in our DFT code, 2 runs (3 to 12 atoms): 22 to 28 s each on 16 vCPUs (AMD EPYC, Intel Xeon).", "melt, quench and vibrations of the glass with PET-MAD, 6 runs (99 atoms): 2,014 to 2,420 s each on 4 vCPUs (AMD EPYC).", "r²SCAN relaxation of the glass in our DFT code, 6 runs (99 atoms): 110 to 450 s each on 16 vCPUs (AMD EPYC, Intel Xeon).", "levels of the glass in our DFT code, once with HSE06 and twice with dielectric-dependent PBE0, 6 runs (99 atoms): 310 to 580 s each on 16 vCPUs (AMD EPYC, Intel Xeon).", "melt and quench of the film with PET-MAD, 16 runs (121 atoms): 1,759 to 2,041 s each on 4 vCPUs (AMD EPYC).", "relaxation of the sheet on the film with PET-MAD and D3, 16 runs (157 atoms): 430 to 992 s each on 4 vCPUs (AMD EPYC).", "r²SCAN+rVV10 relaxation of the stack in our DFT code, 16 runs (157 atoms): 80 to 158 s each on 16 vCPUs (AMD EPYC, Intel Xeon)."]}